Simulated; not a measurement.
{"formula": "AgZr2(PO4)3", "space_group": "R-3c", "property": "lattice thermal conductivity", "of": {"temperature_K": 300}, "method": {"name": "the phonons' Boltzmann equation with three-phonon, four-phonon and isotope scattering, and wave-like tunnelling between branches, on forces from r²SCAN", "program": "The DFT code, phono3py 4.13 and FourPhonon 1.3, with our own scripts for the force constants", "known_error": "In our tests near 300 K, some in PBEsol, crystals that were too anharmonic for this method or had imaginary modes came out at 0.3 to 4 times the measured value."}, "notes": ["The crystal is taken as perfectly ordered, and any mixing of its elements on one kind of site, as in a solid solution, would usually lower the conductivity, and greatly if their masses differ widely.", "Wavevectors q are in the reciprocal axes of the conventional cell.", "The remaining notes are on the crystal's structure and ground state.", "r²SCAN puts Cu's and Ag's filled d levels too high, so such a compound's gap is typically 0.8 to 1.5 eV too narrow, and can close."], "caution": "Some of these results are doubtful; see the notes after them.", "values": {"conductivity_W_per_m_K": null}, "structure": {"cell": {"a": 8.877, "c": 22.802}, "sites": [["Ag", "6b", 0, 0, 0], ["Zr", "12c", 0, 0, 0.1449], ["P", "18e", 0.2896, 0, 0.25], ["O", "36f", 0.0156, 0.1992, 0.1951], ["O", "36f", 0.0248, 0.1957, 0.9127]], "relaxed_in": "r²SCAN", "starting_structure": "a calculated one from the Materials Cloud three-dimensional crystals database, as copied in the data set Massive Atomic Diversity"}, "ground_state": {"method": "r²SCAN", "program": "dft", "energy_above_hull_meV_per_atom": 0, "magnetic_order": "none"}, "notes_on_the_results": {"notes": ["The conductivity isn't settled, since at 300 K the calculated widths of its phonons are on average 20.1% of their frequencies, counting none as over 100%, and we trust this perturbation theory only up to 8%. Without four-phonon scattering, whose calculated rates are unsure once they are so high, the mean width would be 8.9%. The fitted force constants give no imaginary phonon.", "The solution itself came to 0.89 W/(m K), as a mean over directions. That and the figures below may be far off, and count as no values. In our tests, crystals that were too anharmonic mostly came out at 0.4 to 0.9 times their measured conductivities, but CuI at 4 times. The force constants were fitted to the forces in 40 randomly displaced supercells, with Born charges found by perturbation theory with r²SCAN.", "By direction, the solution came to 0.92 W/(m K) in the plane of a and b, and 0.83 along c.", "The heat capacity is 1.93 MJ/(m³ K). In displacements as large as classical thermal motion's, the cubic forces are 13% of the harmonic ones. The strongest bonds set that figure, which says little of a loosely held atom. Over all the modes, most of which carry little heat, the phonons' widths are on average 20.1% of their frequencies, and would be 8.9% without four-phonon scattering. Four-phonon collisions make 30% of the scattering of those that carry the heat.", "Half of the heat is carried by phonons below 188 cm⁻¹, and nine tenths below 395, in a spectrum that reaches 1236 and whose widest gap runs from 655 to 999. Half is carried by free paths of over 0.57 nm, in modes that hold 8.6% of the heat capacity. Half is carried by phonons that are faster than 1.9 km/s, and half by those that live longer than 0.34 ps. These medians follow whichever modes still carry the heat, so more scattering can raise them.", "By frequency, in steps of 100 cm⁻¹ from zero, the shares of the heat are 26, 27, 20, 18, 2 and 2%, with 5% above 600. By branch, counted from the lowest at each wavevector, the first 6 carry 0, 0, 0, 0, 7 and 7%, and the other 102 together 84%.", "These are the 8 modes with the largest shares of the heat on this mesh of 225 wavevectors, each with its number of equivalent wavevectors, its frequency, speed and lifetime, and their joint share: branch 5 at q = (1/5, 0, 2/3), ×6, 45 cm⁻¹, 3.1 km/s, 1.8 ps, 2.0%; branch 6 at q = (1/5, 0, 1/3), ×6, 44 cm⁻¹, 3.8 km/s, 0.60 ps, 1.4%; branch 6 at q = (0, 1/5, 1), ×6, 59 cm⁻¹, 3.4 km/s, 0.73 ps, 0.9%; branch 6 at q = (1/5, 0, 0), ×6, 35 cm⁻¹, 3.7 km/s, 0.29 ps, 0.8%; branch 54 at q = (1/5, 1/5, 4/3), ×12, 354 cm⁻¹, 3.1 km/s, 0.47 ps, 0.8%; branch 9 at q = (2/5, 0, 1/3), ×6, 74 cm⁻¹, 3.3 km/s, 0.63 ps, 0.8%; branch 34 at q = (2/5, 1/5, 1/3), ×12, 209 cm⁻¹, 3.2 km/s, 0.38 ps, 0.8%; branch 53 at q = (1/5, 1/5, 4/3), ×12, 351 cm⁻¹, 3.1 km/s, 0.41 ps, 0.7%. The modes nearest Γ also stand for the longer waves that the mesh misses, so their shares, and those of the lowest frequencies, depend on the mesh. The four-phonon rates are sampled at random, so the lifetime and share of a mode that is scattered mostly that way can be far off.", "It would be 18% higher without four-phonon scattering, the same with one isotope of each element, and the same by relaxation times. Tunnelling between modes gives 75% of it, or 0.67 W/(m K), which is left out of the shares of the heat above. In grains of 100 nm, whose walls scatter every phonon, it is 0.89 W/(m K), or 100% as much. Of the heat in those grains, tunnelling aside, half is carried below 188 cm⁻¹ and nine tenths below 395, and the lowest three branches carry 1%. With the bulk crystal's tunnelling, the conductivity within such a grain is 0.92 W/(m K) along a, 0.92 along b and 0.82 along c. Tunnelling isn't calculated again for the mean values without four-phonon scattering, with one isotope of each element and in grains, but is held at 0.67 W/(m K).", "By the fitted force constants, the lowest optical mode at Γ is 17 cm⁻¹, moving the atoms mostly perpendicular to c, with 94% of its kinetic energy on Ag; and the lowest mode of the waves that double the cell, at q = (0, 0, 3/2), is 13 cm⁻¹, moving the atoms mostly perpendicular to c, with 98% of its kinetic energy on Ag. Under 40 cm⁻¹ the fit can be off by tens of cm⁻¹, and can hide a weak instability.", "At 300 K its phonons are strongly damped. Heat then also shifts their frequencies, which is left out, and can change the value by a third or more. The widths and the four-phonon share may be too high, and the conductivity too low, since the crystal has stiff bonds, with phonons up to 1236 cm⁻¹, and where such bonds swing, as in a molecular ion, this method can overstate four-phonon scattering.", "A separate calculation of its harmonic spectrum, by frozen waves, found no imaginary mode at its own wavevectors."]}, "run_times": {"this_property": ["Drawing of randomly displaced supercells: 4 s on 4 vCPUs (Intel Xeon).", "r²SCAN single point, 44 runs: from 10 s (108 atoms, 2 k-points) to 55 s (180 atoms, 4 k-points) on 16 vCPUs, summing to 19 min.", "r²SCAN DFPT permittivity and Born charges with their ground state (36 atoms, 25 k-points, further k-points of its own for the field's response): 28 s on 16 vCPUs (AMD EPYC).", "phono3py and FourPhonon, phonon Boltzmann transport with three-phonon scattering and randomly sampled four-phonon processes, after a fit of force constants to given forces (36 atoms, 225 three-phonon q-points): 9.2 min on 16 vCPUs (Intel Xeon).", "Together these used 7.5 vCPU-hours."]}}